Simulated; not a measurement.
{"formula": "Ge3N4", "space_group": "Fd-3m", "property": "relaxed structure and ground state", "method": {"name": "r²SCAN0", "program": "dft", "in_general": "The crystal is relaxed with density functional theory in a plane-wave PAW code, using r²SCAN0, a hybrid of r²SCAN with a quarter of exact exchange, with spin. DFT starts from a learned potential's guess (PET-MAD or PET-OMat) where that lies near the starting structure, and from the starting structure too where the guess goes far. A few collinear magnetic orders are tried wherever a moment survives, and the relaxation keeps the starting symmetry unless such an order lowers it. All this is at 0 K, for perfectly ordered crystals, without zero-point energy, spin–orbit coupling, a Hubbard U or long-range dispersion forces. Here r²SCAN relaxes each crystal first and searches its magnetic orders. r²SCAN0 then relaxes it again on a coarser k-mesh, and its energy is corrected to the usual mesh by the change that r²SCAN shows between the two. In HSE06, where we tested it, that leaves an error of about 2 meV per atom in an insulator, and up to 20 in a metal. Where both functionals give a crystal no moments and a gap of over 0.15 eV, and r²SCAN shows that the coarser mesh displaces its structure, that is corrected in the same way."}, "structure": {"origin_choice": 2, "cell": {"a": 8.143}, "sites": [["Ge", "8a", 0.125, 0.125, 0.125], ["Ge", "16d", 0.5, 0.5, 0.5], ["N", "32e", 0.258, 0.258, 0.258]], "relaxed_in": "r²SCAN0", "starting_structure": "a calculated one from the Materials Project", "before_relaxation": {"space_group": "Fd-3m", "origin_choice": 2, "cell": {"a": 8.312}, "sites": [["Ge", "8a", 0.125, 0.125, 0.125], ["Ge", "16d", 0.5, 0.5, 0.5], ["N", "32e", 0.2582, 0.2582, 0.2582]]}}, "values": {"volume_Å3_per_atom": 9.64, "density_g_per_cm3": 6.74, "formation_energy_eV_per_atom": -0.069, "band_gap_eV": 4.59, "least_direct_gap_eV": 4.65, "magnetic_order": "none"}, "notes_on_the_results": {"notes": ["Relaxed Ge₃N₄: space group Fd-3m, 14 atoms in the primitive cell, 9.64 Å³ per atom, 6.74 g/cm³", "Neighbours: Ge1 has 4 N at 1.88 Å [GeN₄ tetrahedron]. Ge2 has 6 N at 1.97 Å [GeN₆ octahedron, angles 86 to 94°]. N has 4 Ge (1 at 1.88 and 3 at 1.97 Å). The shortest Ge–Ge distance is 2.88 Å.", "Formation energy: −0.069 eV per atom, from Ge (space group Fd-3m) and N₂ molecules.", "Magnetism: no moments.", "r²SCAN had relaxed the crystal to 9.90 Å³ per atom.", "Band gap (r²SCAN0): 4.59 eV, indirect, from a point near k = (0.55, 0.55, 0) to Γ. The least direct gap is 4.65 eV, at Γ. On this structure r²SCAN's gap is 2.79 eV, and its least direct gap is 2.82 eV. Here k is in the reciprocal axes of the conventional cell."]}, "run_times": {"this_calculation": ["r²SCAN single point, 4 runs (14 atoms): from 4 s (4×4×4 k-mesh) to 8 s (4×4×4 k-mesh, spin-polarised) on 4 vCPUs (AMD EPYC), summing to 24 s.", "r²SCAN relaxation (14 atoms, 4×4×4 k-mesh, 5 steps): 7 s on 4 vCPUs (AMD EPYC).", "r²SCAN0 relaxation (14 atoms, 4×4×4 k-mesh, 4 steps): 27 s on 16 vCPUs (AMD EPYC).", "r²SCAN single point with band energies, 2 runs (14 atoms, 4×4×4 k-mesh): 6 s (bands at 9 k-points) and 8 s (bands at 33 k-points) on 4 vCPUs (Intel Xeon).", "r²SCAN0 single point with band energies (14 atoms, 4×4×4 k-mesh, bands at 1 k-point): 12 s on 16 vCPUs (AMD EPYC).", "Together these used 13 vCPU-minutes."]}}